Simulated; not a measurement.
{"material": "Fd-3m ZrMo₂(110) on Immm V₃B₄(001)", "family": "joints between two conductors", "design": {"substrate": "V3B4", "film": "ZrMo2", "fit": 1}, "method": "One abrupt interface between two stoichiometric slabs in vacuum, at 0 K, with the film strained to the substrate. Each crystal was relaxed beforehand in r²SCAN+rVV10 in VASP. The learned potential PET-MAD ranked its faces and endings, and with D3 chose the arrangement, and but for a ferromagnet set the film's thinning and inner displacements and each slab's far face, which DFT holds as they are. r²SCAN+rVV10 in our DFT code (PAW, 480 eV, dipole correction) relaxed up to 6 Å on each side of the interface, and the same atoms of each slab alone, for up to three pairs of endings. The values are those of the pair with the highest work of separation less what its two cuts cost in the potential.", "check_against_measurements": {"summary": "The works were compared with published values for 30 pairs. The 6 pairs of solid elements, whose values rest on estimated surface energies, were 0.27 J/m² off (root mean square), but the 24 of a metal on a carbide, nitride or boride, mostly measured as liquid drops and then raised by 28% (the median by which the solid metals' calculated surface energies exceed their liquids' measured surface tensions), were 1.3 J/m² too high on average, and their differences hardly beat predicting none (1.15 against 1.26 J/m²). The work functions of 41 faces, nearly all of elements, were 0.31 eV off, and 0.11 eV too low on average. Works between other compounds, and the distance, are unchecked. About a fifth of the library was added after this comparison: most of its magnets, ordered alloys and semimetals, every crystal of over 24 atoms, and those with Pr, Nd or a noble gas.", "properties": {"work of separation": {"bar": "missed, with an error in a change of 1.18 J/m², against a bar of 0.45 and 1.44 for predicting no change", "least_change_taken_as_resolved": "1.45 J/m²"}, "contact potential": {"bar": "missed, with an error in a change of 0.41 eV, against a bar of 0.30 and 0.82 for predicting no change", "least_change_taken_as_resolved": "0.45 eV"}}}, "known_limit": "Where a line on other endings gives only their values, their warnings weren't printed. Such an ending may have a field, charge in its bands, next to no gap or rearranged atoms, as about half of those in a test of junctions did.", "warnings": ["Nothing tests whether the two crystals would react, or whether this interface could be grown. Other faces, endings or oxygen contents can give very different values."], "substrate": {"formula": "V3B4", "space_group": "Immm", "lattice_lengths_A": [2.967, 3.022, 13.148], "face": "(001)", "cells_in_the_ending": 1, "outer_planes_before_relaxing": "V, B at 0.7 Å, B at 1.6 Å, V at 2.5 Å", "bare_work_function_eV": 4.09}, "film": {"formula": "ZrMo2", "space_group": "Fd-3m", "lattice_lengths_A": [7.587, 7.587, 7.587], "face": "(110)", "cells_in_the_ending": 1, "outer_planes_before_relaxing": "Mo₂, Zr₂Mo₂ at 1.3 Å, Mo₂ at 2.7 Å", "bare_work_function_eV": 3.82}, "fit": "2 cells of ZrMo₂(110) on 9 of V₃B₄(001), with [1-12] along [010], in 80.7 Å² and 186 atoms; the film is strained by +1.6% and −2.4% in the plane and +0.4% along its normal", "values": {"work_of_separation_J_per_m2": 4.8, "shortest_distance_across_A": 2.31, "contact_potential_eV": -0.27}, "standard_errors": {"work_of_separation_J_per_m2": 0.05, "contact_potential_eV": 0.14, "shortest_distance_across_A": 0.04}, "definitions": {"work_of_separation_J_per_m2": "The energy to part the interface into two relaxed slabs, with the film still strained.", "shortest_distance_across_A": "The shortest distance between an atom of the substrate and one of the film.", "contact_potential_eV": "The film's work function less the substrate's, on the bare faces that join.", "standard_errors": "Rough allowances for tied endings, a field in a slab or charge in r²SCAN's bands. They aren't statistical, and leave out the method's own error."}, "search": ["the learned potential PET-MAD, with D3's dispersion, relaxed 30 placings of 3 pairs of endings, and has a work of separation of 5.18 J/m² for this one", "V₃B₄ ends, before relaxing and in one cell of its face, in V, B at 0.7 Å, B at 1.6 Å, V at 2.5 Å", "ZrMo₂ ends, before relaxing and in one cell of its face, in Mo₂, Zr₂Mo₂ at 1.3 Å, Mo₂ at 2.7 Å"], "other_endings": ["in the same DFT with ZrMo₂ ending in Zr₂Mo₂, Mo₂ at 1.3 Å, Zr₂Mo₂ at 2.7 Å, which ranks 0.05 J/m² behind: contact potential −0.11 eV and work of separation 4.74 J/m²", "in the same DFT with ZrMo₂ ending in Mo, Zr₂Mo₂ at 1.3 Å, Mo₂ at 2.7 Å, which ranks 0.09 J/m² behind: contact potential +0.00 eV and work of separation 4.71 J/m²", "another pair of endings ties with the first, in this ranking or in the potential's alone, so its values could have come first"], "bonding": "shortest distance across 2.31 Å (Mo–B, the film's atom first); contacts within 1.17 times their covalent radii and 0.7 Å of both atoms' shortest: Mo–B 5.0 per nm² at 2.31–2.33 Å, Mo–V 28.5 per nm² at 2.44–3.06 Å, Zr–V 5.0 per nm² at 3.00–3.14 Å", "structure": {"cell_A": [[0.0, 9.066, 0.0], [-8.901, -3.022, 0.0], [0.0, 0.0, 38.4]], "symbols": "V B B V B B V V B B V B B V V B B V B B V V B B V B B V V B B V B B V V B B V B B V V B B V B B V V B B V B B V V B B V B B V V B B V B B V V B B V B B V V B B V B B V V B B V B B V V B B V B B V V B B V B B V V B B V B B V V B B V B B V V B B V B B V Zr Zr Mo Mo Mo Mo Zr Zr Mo Mo Mo Mo Zr Zr Mo Mo Mo Mo Zr Zr Mo Mo Mo Mo Zr Zr Mo Mo Mo Mo Zr Zr Mo Mo Mo Mo Zr Zr Mo Mo Mo Mo Zr Zr Mo Mo Mo Mo Zr Zr Mo Mo Mo Mo Zr Zr Mo Mo Mo Mo", "substrate_atoms": 126, "positions_from_the_learned_potential_A": [[-5.93, 1.51, 6.82], [-4.45, -0.01, 7.34], [-5.93, -0.0, 8.3], [-4.45, 1.51, 9.2], [-5.93, -0.0, 10.03], [-4.45, 0.0, 10.97], [-2.97, 1.51, 11.64], [-4.45, 3.02, 13.27], [-2.97, 1.51, 13.94], [-4.45, 1.51, 14.88], [-5.94, -0.01, 15.74], [-4.45, 1.51, 16.61], [-2.96, 1.51, 17.49], [-4.45, -0.01, 18.24], [-5.93, 4.53, 6.82], [-4.45, 3.02, 7.34], [-5.93, 3.02, 8.3], [-4.45, 4.53, 9.2], [-5.93, 3.02, 10.03], [-4.45, 3.02, 10.97], [-2.97, 4.53, 11.64], [-4.45, 6.04, 13.27], [-2.97, 4.53, 13.94], [-4.45, 4.54, 14.88], [-5.94, 3.03, 15.74], [-4.44, 4.54, 16.62], [-2.95, 4.54, 17.53], [-4.45, 3.03, 18.24], [-5.93, -1.51, 6.82], [-4.45, 6.04, 7.34], [-5.93, 6.04, 8.3], [-4.45, 7.55, 9.2], [-5.93, 6.04, 10.03], [-4.45, 6.04, 10.97], [-2.97, 7.55, 11.64], [-4.45, -0.0, 13.27], [-2.97, 7.55, 13.94], [-4.45, 7.55, 14.88], [-5.94, 6.05, 15.74], [-4.46, 7.54, 16.62], [-2.96, 7.54, 17.5], [-4.45, 6.04, 18.27], [-2.97, 1.51, 6.82], [-1.48, -0.01, 7.34], [-2.97, -0.0, 8.3], [-1.48, 1.51, 9.2], [-2.97, -0.0, 10.03], [-1.48, 0.0, 10.97], [-0.0, 1.51, 11.64], [-1.48, 3.02, 13.27], [-8.9, -1.51, 13.93], [-1.49, 1.51, 14.86], [-2.96, -0.01, 15.74], [-1.48, 1.52, 16.57], [-0.01, 1.52, 17.44], [-1.46, -0.0, 18.13], [-2.97, 4.53, 6.82], [-1.48, 3.02, 7.34], [-2.97, 3.02, 8.3], [-1.48, 4.53, 9.2], [-2.97, 3.02, 10.03], [-1.48, 3.02, 10.97], [-0.0, 4.53, 11.64], [-1.48, 6.04, 13.27], [-0.0, 4.53, 13.93], [-1.49, 4.53, 14.86], [-2.96, 3.03, 15.74], [-1.48, 4.53, 16.59], [-8.89, 1.5, 17.44], [-1.45, 3.02, 18.2], [-2.97, 7.55, 6.82], [-1.48, 6.04, 7.34], [-2.97, 6.04, 8.3], [-1.48, 7.55, 9.2], [-2.97, 6.04, 10.03], [-1.48, 6.04, 10.97], [-0.0, 7.55, 11.64], [-1.48, -0.0, 13.27], [-0.0, 7.55, 13.92], [-1.49, 7.55, 14.85], [-2.96, 6.04, 15.74], [-1.48, 7.53, 16.57], [-8.9, 4.53, 17.45], [-1.41, 6.03, 18.19], [-8.9, -1.51, 6.82], [-7.42, 6.04, 7.34], [-8.9, 6.04, 8.3], [-7.42, -1.51, 9.2], [-0.0, 9.06, 10.03], [-7.42, 6.04, 10.97], [-5.93, -1.51, 11.64], [-7.42, -0.0, 13.27], [-5.93, -1.51, 13.94], [-7.41, -1.51, 14.86], [-8.9, -3.02, 15.69], [-7.42, -1.51, 16.59], [-5.95, -1.51, 17.53], [-7.49, 6.06, 18.18], [-8.9, 1.51, 6.82], [-7.42, -0.01, 7.34], [-8.9, -0.0, 8.3], [-7.42, 1.51, 9.2], [-0.0, 3.02, 10.03], [-7.42, 0.0, 10.97], [-5.93, 1.51, 11.64], [-7.42, 3.02, 13.27], [-5.93, 1.51, 13.94], [-7.41, 1.51, 14.86], [-8.9, -0.0, 15.7], [-7.42, 1.5, 16.57], [-5.94, 1.51, 17.49], [-7.44, -0.0, 18.2], [-8.9, 4.53, 6.82], [-7.42, 3.02, 7.34], [-8.9, 3.02, 8.3], [-7.42, 4.53, 9.2], [-0.0, 6.04, 10.03], [-7.42, 3.02, 10.97], [-5.93, 4.53, 11.64], [-7.42, 6.04, 13.27], [-5.93, 4.53, 13.94], [-7.42, 4.53, 14.85], [-0.0, 6.04, 15.69], [-7.42, 4.55, 16.57], [-5.94, 4.55, 17.49], [-7.44, 3.03, 18.13], [-0.52, 0.08, 31.51], [-8.39, 2.98, 31.51], [-4.43, 6.06, 31.45], [-6.67, -1.52, 31.58], [-6.69, 5.35, 30.4], [-6.67, 0.74, 30.39], [-5.04, -1.5, 28.96], [-8.33, -1.48, 28.96], [-0.01, 7.57, 29.01], [-6.68, 3.05, 29.01], [-6.68, 0.78, 27.64], [-6.7, 5.3, 27.64], [-0.57, 0.02, 26.31], [-8.35, 3.04, 26.31], [-4.46, 6.06, 26.31], [-6.68, -1.49, 26.31], [-6.69, 5.31, 24.96], [-6.68, 0.77, 24.96], [-5.04, -1.5, 23.69], [-8.34, -1.49, 23.56], [-0.0, 7.57, 23.59], [-6.72, 3.02, 23.66], [-6.74, 0.75, 22.27], [-6.69, 5.34, 22.3], [-0.47, 0.08, 20.92], [-8.44, 2.99, 20.92], [-4.46, 6.06, 21.07], [-6.65, -1.46, 20.63], [-6.27, 4.68, 19.76], [-6.15, 1.38, 19.78], [-4.97, 3.1, 31.51], [-3.94, -0.04, 31.51], [-8.88, 0.02, 31.45], [-2.22, 4.52, 31.58], [-2.24, 2.33, 30.4], [-2.22, 6.78, 30.39], [-0.58, 4.54, 28.96], [-3.88, 4.56, 28.96], [-4.46, 1.53, 29.01], [-2.23, 0.02, 29.01], [-2.23, 6.83, 27.64], [-2.25, 2.27, 27.64], [-5.02, 3.04, 26.31], [-3.9, 0.02, 26.31], [-0.01, 3.04, 26.31], [-2.23, 4.55, 26.31], [-2.23, 2.28, 24.96], [-2.23, 6.82, 24.96], [-0.57, 4.55, 23.56], [-3.88, 4.56, 23.68], [-4.46, 1.53, 23.76], [-2.19, 0.04, 23.66], [-2.22, 6.78, 22.31], [-2.17, 2.31, 22.28], [-4.88, 3.08, 21.3], [-4.03, -0.03, 21.3], [-8.9, 0.02, 20.67], [-2.26, 4.5, 20.63], [-2.75, 1.67, 19.78], [-2.63, 7.43, 19.77]], "relaxed_positions_A": [[-5.93, 1.51, 6.82], [-4.45, -0.01, 7.34], [-5.93, -0.0, 8.3], [-4.45, 1.51, 9.2], [-5.93, -0.0, 10.03], [-4.45, 0.0, 10.97], [-2.97, 1.51, 11.64], [-4.45, 3.02, 13.27], [-2.97, 1.51, 13.95], [-4.45, 1.51, 14.89], [-5.93, -0.01, 15.75], [-4.45, 1.51, 16.64], [-2.96, 1.51, 17.52], [-4.46, -0.01, 18.26], [-5.93, 4.53, 6.82], [-4.45, 3.02, 7.34], [-5.93, 3.02, 8.3], [-4.45, 4.53, 9.2], [-5.93, 3.02, 10.03], [-4.45, 3.02, 10.97], [-2.97, 4.53, 11.64], [-4.45, 6.04, 13.27], [-2.97, 4.53, 13.95], [-4.45, 4.53, 14.89], [-5.94, 3.03, 15.75], [-4.44, 4.54, 16.64], [-2.95, 4.54, 17.54], [-4.44, 3.03, 18.26], [-5.93, -1.51, 6.82], [-4.45, 6.04, 7.34], [-5.93, 6.04, 8.3], [-4.45, 7.55, 9.2], [-5.93, 6.04, 10.03], [-4.45, 6.04, 10.97], [-2.97, 7.55, 11.64], [-4.45, 0.0, 13.27], [-2.97, 7.55, 13.94], [-4.45, 7.55, 14.89], [-5.93, 6.05, 15.75], [-4.46, 7.54, 16.64], [-2.96, 7.54, 17.52], [-4.45, 6.04, 18.28], [-2.97, 1.51, 6.82], [-1.48, -0.01, 7.34], [-2.97, -0.0, 8.3], [-1.48, 1.51, 9.2], [-2.97, -0.0, 10.03], [-1.48, 0.0, 10.97], [0.0, 1.51, 11.64], [-1.48, 3.02, 13.27], [-8.9, -1.51, 13.94], [-1.49, 1.51, 14.87], [-2.96, -0.0, 15.75], [-1.48, 1.53, 16.6], [-0.01, 1.51, 17.48], [-1.46, -0.0, 18.17], [-2.97, 4.53, 6.82], [-1.48, 3.02, 7.34], [-2.97, 3.02, 8.3], [-1.48, 4.53, 9.2], [-2.97, 3.02, 10.03], [-1.48, 3.02, 10.97], [0.0, 4.53, 11.64], [-1.48, 6.04, 13.27], [-0.0, 4.53, 13.94], [-1.49, 4.53, 14.88], [-2.97, 3.03, 15.75], [-1.48, 4.53, 16.61], [-8.89, 1.51, 17.48], [-1.45, 3.03, 18.24], [-2.97, 7.55, 6.82], [-1.48, 6.04, 7.34], [-2.97, 6.04, 8.3], [-1.48, 7.55, 9.2], [-2.97, 6.04, 10.03], [-1.48, 6.04, 10.97], [0.0, 7.55, 11.64], [-1.48, 0.0, 13.27], [-0.0, 7.55, 13.93], [-1.49, 7.55, 14.87], [-2.97, 6.03, 15.75], [-1.48, 7.53, 16.6], [-8.9, 4.53, 17.47], [-1.43, 6.02, 18.21], [-8.9, -1.51, 6.82], [-7.42, 6.04, 7.34], [-8.9, 6.04, 8.3], [-7.42, -1.51, 9.2], [-0.0, 9.06, 10.03], [-7.42, 6.04, 10.97], [-5.93, -1.51, 11.64], [-7.42, 0.0, 13.27], [-5.93, -1.51, 13.95], [-7.41, -1.51, 14.88], [-8.9, -3.02, 15.7], [-7.42, -1.51, 16.61], [-5.95, -1.51, 17.54], [-7.48, 6.06, 18.2], [-8.9, 1.51, 6.82], [-7.42, -0.01, 7.34], [-8.9, -0.0, 8.3], [-7.42, 1.51, 9.2], [-0.0, 3.02, 10.03], [-7.42, 0.0, 10.97], [-5.93, 1.51, 11.64], [-7.42, 3.02, 13.27], [-5.93, 1.51, 13.95], [-7.41, 1.51, 14.87], [-8.9, -0.0, 15.71], [-7.42, 1.49, 16.6], [-5.94, 1.51, 17.52], [-7.45, -0.01, 18.24], [-8.9, 4.53, 6.82], [-7.42, 3.02, 7.34], [-8.9, 3.02, 8.3], [-7.42, 4.53, 9.2], [-0.0, 6.04, 10.03], [-7.42, 3.02, 10.97], [-5.93, 4.53, 11.64], [-7.42, 6.04, 13.27], [-5.93, 4.54, 13.94], [-7.42, 4.53, 14.87], [0.0, 6.04, 15.7], [-7.43, 4.55, 16.6], [-5.95, 4.55, 17.51], [-7.44, 3.02, 18.17], [-0.51, 0.08, 31.63], [-8.39, 2.98, 31.63], [-4.42, 6.07, 31.57], [-6.67, -1.52, 31.7], [-6.68, 5.35, 30.52], [-6.66, 0.74, 30.51], [-5.03, -1.5, 29.08], [-8.33, -1.48, 29.08], [-0.01, 7.57, 29.13], [-6.68, 3.05, 29.13], [-6.67, 0.79, 27.75], [-6.69, 5.3, 27.76], [-0.56, 0.02, 26.42], [-8.35, 3.04, 26.42], [-4.45, 6.06, 26.42], [-6.68, -1.49, 26.42], [-6.68, 5.31, 25.08], [-6.68, 0.78, 25.08], [-5.03, -1.5, 23.78], [-8.34, -1.48, 23.65], [-0.0, 7.58, 23.68], [-6.71, 3.03, 23.75], [-6.75, 0.74, 22.36], [-6.68, 5.34, 22.41], [-0.45, 0.07, 20.99], [-8.45, 3.02, 21.0], [-4.46, 6.07, 21.14], [-6.66, -1.46, 20.71], [-6.25, 4.69, 19.8], [-6.17, 1.37, 19.83], [-4.96, 3.1, 31.63], [-3.94, -0.04, 31.63], [-8.87, 0.02, 31.57], [-2.22, 4.53, 31.7], [-2.23, 2.33, 30.52], [-2.21, 6.79, 30.51], [-0.58, 4.55, 29.08], [-3.88, 4.57, 29.08], [-4.46, 1.53, 29.13], [-2.23, 0.03, 29.13], [-2.22, 6.83, 27.75], [-2.24, 2.28, 27.76], [-5.01, 3.04, 26.42], [-3.9, 0.02, 26.42], [-0.0, 3.04, 26.42], [-2.23, 4.55, 26.42], [-2.23, 2.29, 25.08], [-2.23, 6.82, 25.08], [-0.58, 4.55, 23.65], [-3.88, 4.57, 23.78], [-4.45, 1.53, 23.84], [-2.2, 0.04, 23.75], [-2.23, 6.79, 22.41], [-2.16, 2.32, 22.36], [-4.88, 3.06, 21.37], [-4.03, -0.01, 21.37], [-8.91, 0.03, 20.71], [-2.25, 4.52, 20.7], [-2.74, 1.68, 19.83], [-2.65, 7.42, 19.8]], "largest_force_eV_per_A": 0.029}, "run_times": ["structure search with the learned potential PET-MAD and D3 (186 atoms): 187 s on 16 vCPUs (Intel Xeon).", "r²SCAN+rVV10 relaxation of a slab in our DFT code, 7 runs (60 to 186 atoms): 59 to 360 s each on 16 vCPUs (AMD EPYC, Intel Xeon).", "r²SCAN+rVV10 single point of a slab in our DFT code, 7 runs (60 to 186 atoms): 32 to 486 s each on 16 vCPUs (AMD EPYC)."]}